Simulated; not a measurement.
{"formula": "Mg5AgIn2Ga2", "space_group": "P4/mbm", "property": "optical response and colour of a metal", "method": {"name": "r²SCAN", "program": "dft", "known_error": "In our tests on 21 metals, its reflectance near 633 nm missed the measured one by 4 percentage points in the median, but by 19 to 28 in copper, TiN and AuAl₂, and in an earlier test by 38 in VN."}, "notes": ["The spectrum is that of independent particles, without local fields or spin–orbit coupling. The free electrons' damping isn't calculated, but taken as 0.1 eV. The transitions between bands are smeared by 0.1 eV, and their lifetimes, which would smooth peaks and dips, are left out.", "A reflectance is a flat surface's at normal incidence, and the colour is that of its mirror reflection in daylight. They and ε are means over polarisations. The film is free-standing and has that mean ε, and the sunlight is AM1.5G. The sphere is far smaller than the wavelength, and a value for a range is a mean over photon energy. The dip is the lowest clear local minimum from 390 to 750 nm, and its place is only rough.", "The lowest plasmon is taken as the first energy at which ε₁ rises through zero with an ε₂ under 2, or under 5 if that zero is sharp. The strongest peak of energy loss can lie far higher. Over 8 eV ε₁ often grazes zero, so the plasmon can be many eV wide, and another zero could have counted. Its energy hasn't been tested against measurement."], "structure": {"cell": {"a": 11.78, "c": 3.078}, "sites": [["Mg", "2c", 0, 0.5, 0.5], ["Mg", "8j", 0.0213, 0.201, 0.5], ["Ag", "2a", 0, 0, 0], ["In", "4g", 0.1945, 0.6945, 0], ["Ga", "4g", 0.3632, 0.8632, 0]], "relaxed_in": "r²SCAN", "starting_structure": "a calculated one from the Alexandria database"}, "values": {"unscreened_plasma_energy_of_free_electrons_eV": 5.21, "least_unscreened_plasma_energy_over_polarisations_eV": 4.52, "polarisation_of_plasmon_and_onset": "along c", "lowest_plasmon_eV": 11.65, "interband_onset_eV": null, "reflectance_percent": {"450 nm": 75, "550 nm": 82, "633 nm": 82, "650 nm": 82}, "permittivity_at_633_nm": {"ε1": -28, "ε2": 20}, "dip_in_reflectance": {"wavelength_nm": 430, "reflectance_percent": 74}, "interband_ε2": {"0.5 eV": 200, "0.75 eV": 105, "1 eV": 68, "1.25 eV": 46, "1.5 eV": 29, "2 eV": 18, "3 eV": 9.5, "5 eV": 1.8}, "plasmonic_quality_−ε1/ε2_at_633_nm": 1.4, "colour_CIELAB": {"L*": 92, "a*": -1, "b*": 4, "C*": 4}, "sunlight_absorbed_by_an_opaque_piece_percent": 18, "daylight_through_a_10_nm_film_percent": 20, "width_of_hyperbolic_range_eV": 0.0, "absorption_of_a_small_sphere_in_water_um2_per_um3": {"400 to 700 nm": 9.6, "700 to 1350 nm": 1.8}, "mean_interband_ε2_from_800_to_2500_nm": 81}, "ground_state": {"method": "r²SCAN", "program": "dft", "energy_above_hull_meV_per_atom": 81, "magnetic_order": "none"}, "notes_on_the_results": {"notes": ["The free electrons' plasma energy is 5.21 eV (4.5 across c and 6.4 along c). The plasmon is given for light polarised along c, where the crystal conducts best. With the transitions between bands, the lowest plasmon lies at 11.65 eV, where that polarisation's ε₁ rises through zero and ε₂, with the free electrons' part, is 0.28.", "For light polarised along c, the ε₂ of the transitions between bands is already over 1 at 0.3 eV, the lowest energy that is looked at, so no onset is given. A clear window, in which it stays under 1 just above the plasmon, is looked for only where the plasmon lies under 5 eV.", "At 633 nm, depending on the polarisation, it reflects 81% across c and 86% along c, a contrast of 5 points.", "The absorption of a small sphere of it in water has no strong, clear peak between 0.5 and 5 eV, but rises to 175 μm² per μm³ by 5 eV. The sphere's plasmon needs ε₁ near −3.5 and a small ε₂."]}, "run_times": {"this_property": ["r²SCAN single point with independent-particle optics (20 atoms, 144 k-points, 72-point k-mesh for the optics, 245 bands, k·p interpolation between the k-points): 5.4 min on 4 vCPUs (Intel Xeon)."]}}